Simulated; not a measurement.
{"formula": "Hf2ZrPt2", "space_group": "P4/mbm", "property": "orbital make-up of the electronic states", "method": {"name": "r²SCAN, with Löwdin's projections of the states", "program": "our DFT code", "known_error": "In our tests on 61 crystals, our DFT code and VASP agreed within 0.05 eV on a centre and 1 point on a share nine times in ten, but another choice of orbitals often changes a share by 10 to 60% of itself, and typically moves a centre by 0.1 eV, or by 0.3 for an early metal's d and 0.7 for a metal's p."}, "notes": ["Our DFT code projects the states on free atoms' orbitals, made orthogonal by Löwdin's method, and our own script averages over energy, so counts and shares are approximate.", "A shell's centre is the mean energy of the middle 80% of its filled states, over all its element's atoms, and its marks are the means around their 10% and 90% points. Its count includes its share of the bonds, so a formally empty shell has one too.", "Energies are from the Fermi level, and states are counted down to −12 eV, or −17 for Hf 5d and Zr 4d. A shell may have gaps between its marks, so its centre is a mean and needn't be a level. Weight in a distant band can pull a mark far out, and the centre too.", "Densities of states are of both spins, and are converged to about 5%, except beside narrow peaks and in dips. Those at the Fermi level are averaged over about 0.1 eV, so beside a steep edge they take in its tail.", "The rest of the states lies in shells that aren't named, such as most elements' outer s, or in no orbital, as between the atoms. Most metals' empty p shells aren't projected on, so their neighbours' counts and shares take in part of that weight.", "These states are calculated without spin–orbit coupling, which would split Hf 5d and Pt 5d."], "values": {"filled_shells": {"Hf 5d": {"electrons_per_atom": 3.0, "centre_eV": -2.66, "lower_mark_eV": -5.5, "upper_mark_eV": -0.4}, "Zr 4d": {"electrons_per_atom": 3.0, "centre_eV": -1.66, "lower_mark_eV": -4.8, "upper_mark_eV": -0.2}, "Pt 5d": {"electrons_per_atom": 8.8, "centre_eV": -4.12, "lower_mark_eV": -5.4, "upper_mark_eV": -2.5}}, "states_at_the_fermi_level_per_eV_per_atom": 0.88, "mean_states_per_eV_per_atom_in_ranges_from_the_fermi_level": {"−1.5 to 0 eV": 0.79, "−0.3 to 0 eV": 0.82, "0 to 0.3 eV": 0.66, "0 to 1.5 eV": 0.89}, "shares_at_the_fermi_level_percent": {"Zr 4d": 36, "Hf 5d": 34, "Pt 5d": 10, "the rest": 20}, "states_at_the_fermi_level_per_eV_per_atom_of_its_element": {"Hf 5d": 0.75, "Zr 4d": 1.61, "Pt 5d": 0.22}}, "structure": {"cell": {"a": 7.63, "c": 3.355}, "sites": [["Hf", "4g", 0.166, 0.666, 0], ["Zr", "2b", 0, 0, 0.5], ["Pt", "4h", 0.3685, 0.8685, 0.5]], "relaxed_in": "r²SCAN", "starting_structure": "a calculated one from the Alexandria database"}, "ground_state": {"method": "r²SCAN", "program": "our DFT code", "energy_above_hull_meV_per_atom": 62, "magnetic_order": "none"}, "notes_on_the_results": {"notes": ["Within 1.5 eV of the Fermi level the density of states, per eV and atom and averaged over about 0.1 eV, is highest (1.35) at +0.75 eV. Within 1.5 eV of the Fermi level it is lowest (0.43) at −1.35 eV."]}, "run_times": {"this_property": ["Our DFT code, r²SCAN single point with density of states (10 atoms, 275 k-points, 1,620-point k-mesh for the density of states): 19 s on 16 vCPUs (AMD EPYC)."]}}